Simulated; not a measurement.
{"formula": "AgCrSe2", "space_group": "R3m", "property": "piezoelectric response", "method": {"name": "r²SCAN, from the Berry phases and stresses of strained cells, the Born charges and the vibrations at Γ, at 0 K", "program": "dft", "known_error": "In our tests of r²SCAN on three crystals like wurtzite, d₃₃ was 2 to 20% from the measured one, and a soft crystal's coefficients, or those whose electrons' and atoms' parts largely cancel, can be much further off; none of those tests was on a magnet."}, "notes": ["The coefficients are the independent ones of one domain, in Voigt's notation, with x along a and y in the plane of a and b. e is for a held strain, and d for a free crystal. Both change sign in the inverted crystal.", "The remaining notes are on the crystal's structure and ground state.", "A crystal with this formula and space group has been made, but this one began from another, predicted structure, and needn't have the same arrangement of atoms.", "r²SCAN can choose the wrong magnetic order, or give one to a crystal that really has none."], "caution": "Some of these results are doubtful; see the notes after them.", "structure": {"cell": {"a": 3.708, "c": 20.173}, "sites": [["Ag", "3a", 0, 0, 0], ["Cr", "3a", 0, 0, 0.1649], ["Se", "3a", 0, 0, 0.5681], ["Se", "3a", 0, 0, 0.7625]], "relaxed_in": "r²SCAN", "starting_structure": "a calculated one from the Alexandria database"}, "values": {"largest_longitudinal_e_C_per_m2": null, "largest_longitudinal_d_pC_per_N": null, "largest_shear_d_pC_per_N": null, "size_of_hydrostatic_d_pC_per_N": null, "largest_longitudinal_g_mV_m_per_N": null, "largest_thickness_coupling_k2_percent": null, "largest_shear_thickness_coupling_k2_percent": null, "largest_clamped_film_e31f_C_per_m2": null, "largest_harvesting_figure_GPa": null, "e_C_per_m2": null, "d_pC_per_N": null}, "ground_state": {"method": "r²SCAN", "program": "dft", "energy_above_hull_meV_per_atom": 44, "magnetic_order": "ferromagnetic"}, "notes_on_the_results": {"notes": ["Those differ slightly, which adds to the error of any difference between the runs, and can by itself fail a check.", "No reliable coefficients were found. With the atoms free, the lowest eigenvalue of the elastic constants, which counts a shear's constant twice, is −33.8 GPa, and still −30.3 GPa with the vibrations and strains stiffened by their likely error, so in this method the structure is mechanically unstable. The lowest eigenvalue belongs to the strain ε₄, with x along a and y in the plane of a and b. What the strained cells gave in r²SCAN follows. Those numbers are for a cell that is held in this shape, and don't count as results. Elastic constants, with the atoms free and no field: C₁₁ = 123, C₁₂ = 46.0, C₁₃ = 54.2, C₃₃ = 118, C₄₄ = −16.9 and C₁₄ = −1.3 GPa. Piezoelectric stress coefficients, with x along a and y in the plane of a and b: e₁₅ = 0.57, e₂₂ = −0.03, e₃₁ = 0.09 and e₃₃ = 0.16 C/m².", "A run warned that its k-mesh is coarse for the Berry phase, since the states at two neighbouring points overlap by only 0.80. So e and the figures that follow from it may be off, by an amount that we haven't tested.", "The remaining notes are on the crystal's structure and ground state.", "The crystal lies 44 meV per atom above another structure of this formula, a measured one (COD 9012117) in space group R3m too but with its atoms arranged differently.", "Without a U, the gap in r²SCAN of a compound with moments on an open d shell can be several times too narrow."]}, "run_times": {"this_property": ["r²SCAN finite-difference Γ-point phonons with their ground state (4 atoms, 338 k-points, spin-polarised): 32 s on 16 vCPUs (AMD EPYC).", "r²SCAN single point with Berry-phase polarisation, 2 runs (4 atoms, spin-polarised): 19 s (10×10×10 k-mesh) and 57 s (12×12×12 k-mesh) on 4 vCPUs.", "r²SCAN single point with Berry-phase polarisation, 12 runs (4 atoms, spin-polarised): from 15 s (10×10×10 k-mesh) to 37 s (12×12×12 k-mesh) on 16 vCPUs (AMD EPYC), summing to 5.2 min.", "HSE06 single point (4 atoms, 108 k-points, spin-polarised): 15 s on 16 vCPUs (AMD EPYC).", "HSE06 DFPT permittivity and Born charges with their ground state (4 atoms, 108 k-points, spin-polarised): 5.7 min on 16 vCPUs (AMD EPYC).", "PBEsol+U single point, 14 runs (4 atoms, spin-polarised): from 3 s (108 k-points) to 32 s (2,916 k-points) on 4 vCPUs, summing to 2.0 min.", "PBEsol+U search for the lowest filling of the orbitals, 2 runs (4 atoms, 32 k-points, spin-polarised, light settings): 2 s each on 4 vCPUs (AMD EPYC).", "PBEsol+U single point with band energies, 2 runs (4 atoms, 2,916 k-points, spin-polarised): 14 s (bands at 300 k-points) and 17 s (bands at 1,032 k-points) on 16 vCPUs (AMD EPYC).", "PBEsol+U single point with band energies, 2 runs (4 atoms, 2,916 k-points, spin-polarised): 20 s (bands at 42 k-points) and 23 s (bands at 14 k-points) on 4 vCPUs (AMD EPYC).", "HSE06 DFPT permittivity and Born charges with their ground state (4 atoms, 400 k-points, further k-points of its own for the field's response, spin-polarised): 4.1 min on 32 vCPUs (AMD EPYC).", "Together these used 5.7 vCPU-hours."]}}